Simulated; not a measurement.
{"property": "migration barrier of a dopant or an impurity", "host": "SiO2", "host_structure": "α-quartz", "guest": "Be", "defect": "interstitial Be", "charge": 2, "unpaired_electrons": 0, "choice_of_charge": "Only this charge was tried. It needn't be the stable one at a given Fermi level.", "definition": "The highest point of the lowest path that was found on which the guest can travel without end in at least one direction, counted from the defect's lowest form (a form is a relaxed local minimum), at a fixed charge and spin. As for diffusion in equilibrium, the path needn't pass through that form, though a guest that starts there has to get out of it first. The guest may take a host atom's site while that atom stays beside it (within 3.3 Å for the lowest form, unless the path has a lower one, and about 4.7 Å on the way, or 0.3 Å more in the larger cell). It leaves out the energy to form the defect, and any trapping at others.", "method": "Plane-wave PAW DFT in our DFT code, on the host's r²SCAN lattice, with the supercell fixed and all atoms free. Forms were relaxed from many starts and joined by climbing-image elastic bands, in r²SCAN at 420 eV, in 72 sites with one mean-value k-point. The search then went on from its low forms and hops in 243 sites with the Γ point. In all it took 95 relaxations and 71 bands in r²SCAN. r²SCAN's barrier is from single points on the deciding structures, at 520 eV with one mean-value k-point. HSE06's adds to each of those the change from r²SCAN to HSE06 in the 72-site cell, where both relaxed the forms and the bands. HSE06 had no search of its own. The barrier has no spin polarisation. Single points at 420 eV, with the searches' k-points, then tested the lowest form and the highest saddle against r²SCAN's triplet and, if that lay under 2.5 eV above, against a start with opposite spins. Warnings about magnetism can come from those. A charged cell has a uniform background, and no correction, which would nearly cancel in a barrier. There is no zero-point, thermal, spin–orbit or added dispersion term.", "known_errors": "Against measured barriers of interstitials, r²SCAN missed 13 in covalent semiconductors, mostly silicon, by 0.11 eV on average (at worst 0.75 too low); 5 of H, Li and He in TiO₂, SnO₂ and In₂O₃ by 0.42 eV on average (at worst 1.15 too low); and 10 loosely measured ones, most in nitrides, by 0.43 eV on average (at worst 1.15 too low). HSE06 did about as well. None was of a halogen or in HfO₂, ZrO₂ or Al₂O₃, and a measured barrier can include trapping or be along a harder direction. The search can miss a lower form or path. A second one, with other random starts and twice the effort, moved 3 of 97 barriers by over 0.1 eV. VASP, on the same structures, came within 0.02 eV of 18 r²SCAN barriers of closed-shell defects in hosts with a gap, on average, and 0.11 at worst.", "migration_barrier_eV": {"r2SCAN": 0.49, "HSE06": 0.5}, "r2SCAN_barrier_is_for_travel": "along [0 0 1]", "directions": {"about": "These are r²SCAN's as relaxed, and those by extent count from form A. Directions and planes are in the conventional cell, and stand for their equivalents, which together may span more dimensions than one path does. All but the lowest had a lighter search, and so are upper bounds.", "r2SCAN_barriers_by_extent_of_travel_eV": {"along [0 0 1]": 0.49, "in all three dimensions": 1.59}}, "path": {"about": "Structures and energies here are r²SCAN's as relaxed, before the final single points, and energies count from form A. A letter stands for all of a form's copies by symmetry, and a hop may be taken either way. Up to five of the lowest forms are listed, with those on the path. Other atoms than those named may lie well off their sites.", "forms": {"A": {"r2SCAN_energy_eV": 0.0, "is": "Be between the sites. Nearest to the guest are 4 O at 1.68 Å."}, "B": {"r2SCAN_energy_eV": 0.36, "is": "Be between the sites. Nearest to the guest are 4 O at 1.64 to 1.73 Å."}, "C": {"r2SCAN_energy_eV": 1.32, "is": "Be between the sites. Nearest to the guest are 4 O at 1.66 to 1.72 Å."}, "D": {"r2SCAN_energy_eV": 1.38, "is": "Be between the sites. Nearest to the guest are 4 O at 1.59 to 1.77 Å."}, "E": {"r2SCAN_energy_eV": 1.42, "is": "Be between the sites. Nearest to the guest are 3 O at 1.57 to 1.68 Å."}}, "hops": [{"hop": 1, "between": ["A", "B"], "largest_moves": "Be by 1.1 Å", "r2SCAN_energies_along_it_eV": [0.0, 0.15, 0.49, 0.4, 0.36], "is_the_highest": true}], "a_sequence_of_hops_that_repeats": [1, 1], "at_the_highest_saddle": "Nearest to the guest are 3 O at 1.58 to 1.64 Å."}, "r2SCAN_as_relaxed_by_sites_in_the_supercell_eV": {"72": 0.48, "243": 0.49, "72, for the larger cell's form and saddle": 0.47}, "structures": {"about": "The cells are the host's r²SCAN ones. The atoms are those within 4.5 Å of the guest, in Å from it, as r²SCAN relaxed them. The saddle needn't lie beside the lowest form.", "space_group": "P3_221 (154)", "conventional_cell_ang": [[4.921, 0.0, 0.0], [-2.46, 4.262, 0.0], [0.0, 0.0, 5.416]], "supercell_ang": [[-7.381, 12.785, 0.0], [-7.381, -12.785, 0.0], [0.0, 8.523, 16.249]], "lowest_form": ["Be 0.00 0.00 0.00", "O -1.21 -0.66 0.95", "O -1.21 0.66 -0.95", "O 1.21 0.96 0.66", "O 1.21 -0.96 -0.66", "Si 2.43 0.00 0.00", "Si -2.44 0.00 0.00", "Si -1.00 -2.09 1.85", "Si -1.00 2.09 -1.85", "O 0.46 -1.85 2.45", "O 0.46 1.85 -2.45", "Si 1.30 2.22 1.83", "Si 1.30 -2.22 -1.83", "O -1.05 -3.21 0.71", "O -1.05 3.21 -0.72", "O 0.32 1.72 2.99", "O 0.32 -1.72 -2.99", "O 3.26 0.70 -1.14", "O 3.26 -0.70 1.14", "O -3.31 -1.09 -0.73", "O -3.31 1.09 0.73", "O 0.83 3.55 1.10", "O 0.83 -3.55 -1.10", "O -2.09 2.56 2.51", "O -2.09 -2.56 -2.51", "O -2.12 -2.29 2.95", "O -2.12 2.29 -2.95", "Si -0.08 4.31 -0.01", "Si -0.08 -4.31 0.01", "O 2.81 2.31 2.32", "O 2.81 -2.30 -2.33", "Si -1.12 2.02 3.69", "Si -1.12 -2.02 -3.69"], "highest_saddle": ["Be 0.00 0.00 0.00", "O 1.05 -1.13 0.36", "O -1.56 0.30 0.26", "O 0.10 1.25 -1.06", "O 1.11 0.84 1.78", "Si -1.42 1.78 -0.55", "Si 2.20 -0.27 1.29", "O 0.03 -2.03 -1.72", "Si 1.08 -2.55 -0.62", "Si -2.76 -0.35 1.33", "Si 1.12 1.83 -2.33", "O 3.21 0.29 0.21", "O -1.33 2.92 0.54", "O -1.85 -0.98 2.48", "O -2.39 2.02 -1.75", "O 2.53 2.06 -1.63", "Si -1.41 -2.37 -2.43", "O 1.13 0.69 -3.44", "O -1.95 -0.97 -3.01", "Si 1.05 1.92 3.05", "O 0.60 -3.79 0.25", "O -3.61 -1.39 0.49", "O 2.55 -2.74 -1.16", "O 2.87 -1.08 2.46", "O -2.36 -2.91 -1.24", "Si 3.65 1.68 -0.52", "O 0.51 3.29 2.41", "O -3.63 0.88 1.82", "Si -1.38 -2.39 3.16", "O -1.35 -3.47 1.96", "Si -0.36 4.02 1.27", "O 0.45 3.18 -2.86", "O 0.10 -2.16 3.74", "O 0.04 1.34 4.16", "O 3.07 -0.97 -3.02"]}, "warnings_in_any_run_including_those_set_aside": {"cutoff_below_recommended": "The cutoff of 420 eV is below the recommended 500 eV.", "barrier_in_doubt": "The path is highest at an end point, so it has no barrier, to the accuracy of force_tolerance.", "neb_end_point": "The last end point is at least 0.172 eV higher than another geometry on the same side of the energy maximum, so the barrier from this end point is underestimated.", "lost_moment": "An atom or the cell lost its initial magnetic moment."}, "run_times": ["a first look at one charge, with several r²SCAN relaxations side by side, in our DFT code (73 atoms): 90 s on 16 vCPUs (AMD EPYC).", "a stretch of the search, which is many r²SCAN relaxations and elastic bands, in our DFT code, 2 runs (73 to 244 atoms): 1,743 to 2,773 s each on 16 vCPUs (AMD EPYC).", "r²SCAN single point, in our DFT code, 2 runs (73 atoms): 14 to 16 s each on 16 vCPUs (AMD EPYC).", "r²SCAN single point, at the higher cutoff and on the finer mesh, in our DFT code, 2 runs (244 atoms): 38 to 48 s each on 16 vCPUs (AMD EPYC).", "relaxations in r²SCAN and then in HSE06, in our DFT code (73 atoms): 50 s on 16 vCPUs (AMD EPYC).", "elastic bands in r²SCAN and then in HSE06, with their ends' relaxations, in our DFT code (73 atoms): 136 s on 16 vCPUs (AMD EPYC).", "HSE06 single point, in our DFT code (73 atoms): 32 s on 16 vCPUs (AMD EPYC).", "r²SCAN single points that test a closed shell against spin-polarised states, in our DFT code, 3 runs (73 to 244 atoms): 35 to 77 s each on 16 vCPUs (AMD EPYC)."]}